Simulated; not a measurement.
{"formula": "Hf2Nb3Ge4", "space_group": "P2_1/c", "property": "plasma frequency and Fermi velocity", "method": {"name": "r²SCAN", "program": "The DFT code and BoltzTraP2 26.3.1", "known_error": "In our tests on 28 metals, its plasma frequencies missed the measured ones by 13% in the median and were mostly too high, most of all in the magnets Fe and FeSn, at 1.7 and 2.6 times the measured."}, "notes": ["BoltzTraP2 interpolated the bands from 490 irreducible k-points. The sums over the Fermi surface are at 300 K, without spin–orbit coupling. The plasma frequency is Drude's, unscreened. All electrons are taken to have one mean free path λ, which isn't calculated. Correlations that make electrons heavier are left out."], "values": {"plasma_frequency_eV": 3.17, "rms_fermi_velocity_1e5_m_per_s": 4.47, "resistivity_times_mean_free_path_1e-16_ohm_m2": 22.8, "lowest_plasma_frequency_eV": 2.97, "highest_plasma_frequency_eV": 3.45, "resistivity_times_mean_free_path_along_best_axis_1e-16_ohm_m2": 20.0, "resistivity_times_mean_free_path_along_worst_axis_1e-16_ohm_m2": 25.2}, "structure": {"cell": {"a": 6.971, "b": 6.967, "c": 6.833, "beta": 110.06}, "sites": [["Hf", "4e", 0.314, 0.1703, 0.4462], ["Nb", "2a", 0, 0, 0], ["Nb", "4e", 0.2503, 0.675, 0.256], ["Ge", "4e", 0.013, 0.1318, 0.6347], ["Ge", "4e", 0.421, 0.5334, 0.6534]], "relaxed_in": "r²SCAN", "starting_structure": "a calculated one from the Alexandria database"}, "ground_state": {"method": "r²SCAN", "program": "dft", "energy_above_hull_meV_per_atom": 0, "magnetic_order": "none"}, "notes_on_the_results": {"notes": ["The plasma frequency is 3.45 eV along b, 3.08 at 5° from [10−1] and 2.97 at 4° from [101], with a root mean square of 3.17. On their own k-mesh, these sums have 0.33 states per eV and atom at the Fermi level.", "The resistivity times λ is 20.0 × 10⁻¹⁶ Ω m² along b, 24.0 at 15° from a and 25.2 at 15° from the normal to the ab plane, with a harmonic mean of 22.8."]}, "run_times": {"this_property": ["r²SCAN single point with band energies, 5 runs (18 atoms, 150 k-points): from 33 s (bands at 75 k-points) to 87 s (bands at 320 k-points) on 16 vCPUs (Intel Xeon), summing to 5.1 min.", "BoltzTraP2, band interpolation and Boltzmann transport, 3 runs (18 atoms, 6 bands): from 2 s (75 irreducible k-points) to 4 s (490 irreducible k-points) on 4 vCPUs (AMD EPYC), summing to 9 s.", "Together these used 82 vCPU-minutes."]}}